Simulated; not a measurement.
{"formula": "Zr4MnRu3", "space_group": "P4/mmm", "property": "electric field gradients and quadrupole couplings", "method": {"name": "r²SCAN", "program": "dft", "known_error": "In our tests on 74 crystals, none a known magnet or with a U, 83 quadrupole couplings lay typically 10% from the measured ones, but small ones can be far off, and in four salts with nearly degenerate d orbitals Fe's Mössbauer splittings were mostly 1.6 to 3 times too large."}, "notes": ["The gradients are for atoms at rest. Vzz is the tensor's principal value of largest size. A coupling is the size of eQVzz/h, for the isotope's tabulated quadrupole moment Q (Stone, IAEA, INDC(NDS)-0833, 2021). A site's number counts its element's sites in the structure's order.", "The gradients are those of the magnetic state, whose order, uneven filling of the orbitals or slight distortion can give a site a gradient or an asymmetry that the structure's symmetry forbids. Where it makes a site's atoms differ, the largest is given. An NQR line leaves out the hyperfine field of that order, which would split it.", "The remaining notes are on the crystal's structure and ground state.", "r²SCAN can give a metal moments that are too large, or that the real one lacks, and can choose the wrong order."], "caution": "Some of these results are doubtful; see the notes after them.", "structure": {"cell": {"a": 3.246, "c": 13.353}, "sites": [["Zr", "2g", 0, 0, 0.1319], ["Zr", "2g", 0, 0, 0.377], ["Mn", "1c", 0.5, 0.5, 0], ["Ru", "1d", 0.5, 0.5, 0.5], ["Ru", "2h", 0.5, 0.5, 0.2558]], "relaxed_in": "r²SCAN", "starting_structure": "a calculated one from the Alexandria database"}, "values": {"sites": {"Zr1": {"Vzz_1e21_V_per_m2": -0.73, "asymmetry": 0.0, "isotope": "91Zr", "quadrupole_coupling_size_MHz": 3.11, "highest_NQR_line_MHz": 0.932}, "Zr2": {"Vzz_1e21_V_per_m2": -0.72, "asymmetry": 0.0, "isotope": "91Zr", "quadrupole_coupling_size_MHz": 3.08, "highest_NQR_line_MHz": 0.925}, "Mn": {"Vzz_1e21_V_per_m2": 0.4, "asymmetry": 0.0, "Vzz_axis": "along c", "isotope": "55Mn", "quadrupole_coupling_size_MHz": 3.18, "highest_NQR_line_MHz": 0.955}, "Ru1": {"Vzz_1e21_V_per_m2": 0.57, "asymmetry": 0.0, "isotope": "101Ru", "quadrupole_coupling_size_MHz": 6.3, "highest_NQR_line_MHz": 1.89}, "Ru2": {"Vzz_1e21_V_per_m2": 0.73, "asymmetry": 0.0, "isotope": "101Ru", "quadrupole_coupling_size_MHz": 8.08, "highest_NQR_line_MHz": 2.42}}}, "ground_state": {"method": "r²SCAN", "program": "dft", "energy_above_hull_meV_per_atom": 38, "magnetic_order": "ferromagnetic"}, "notes_on_the_results": {"notes": ["By Löwdin's projections, Mn's d orbitals hold 5.69 electrons, and dxy + dx²−y² − (dxz + dyz)/2 − dz² is −0.06, with z along the axis of Vzz. These counts move charge from anions to cations, so they compare only between sites with like neighbours, and to about 0.03 electron. A positive imbalance makes Vzz more positive, but uneven p orbitals, which aren't counted, often outweigh it.", "At Zr1, Zr2, Ru1 and Ru2, a coarser mesh of k-points may change the gradient by up to a quarter, or by 0.04 × 10²¹ V/m² where it is small."]}, "run_times": {"this_property": ["r²SCAN single point with electric field gradients, 2 runs (8 atoms, spin-polarised): 56 s (1,350 k-points) and 68 s (2,704 k-points) on 16 vCPUs (AMD EPYC).", "r²SCAN single point (8 atoms, 968 k-points, spin-polarised): 35 s on 16 vCPUs (AMD EPYC).", "Together these used 42 vCPU-minutes."]}}